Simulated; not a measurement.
{"formula": "NaCl", "space_group": "Fm-3m", "property": "the elastic constants, and the bulk, shear and Young's moduli", "method": {"name": "small strains, starting from the crystal as relaxed in rev-vdW-DF2", "program": "VASP 6.6.1", "run_in": "rev-vdW-DF2", "as_run": ["VASP strained the relaxed crystal, in rev-vdW-DF2."], "in_general": "The cell is strained slightly along each independent direction, its atoms are relaxed, and the elastic constants are read from the stresses, in the ground state's own method and magnetic order. The moduli are Hill's means for a dense polycrystal at 0 K. They say how a perfect crystal gives at first, and nothing of when it yields or breaks. Our DFT code, VASP or ABINIT gives the forces and stresses, and our own scripts fit the constants to them. Outside our DFT code they also relax the atoms, and they correct VASP's stress for its cutoff."}, "notes": ["VASP strained the relaxed crystal, in rev-vdW-DF2."], "structure": {"cell": {"a": 5.62}, "sites": [["Na", "4a", 0, 0, 0], ["Cl", "4b", 0.5, 0.5, 0.5]], "relaxed_in": "rev-vdW-DF2", "starting_structure": "a measured one from the Crystallography Open Database"}, "values": {"bulk_modulus_in_GPa": 26, "shear_modulus_in_GPa": 16, "Young's_modulus_in_GPa": 40}, "notes_on_the_results": {"notes": ["Elastic constants in GPa (atoms relaxed under strains of about 1%): C₁₁ = 57.4, C₁₂ = 10.7, C₄₄ = 12.7.", "A polycrystal, by Hill's mean: bulk modulus 26.2 GPa, shear modulus 16.3 GPa, Young's modulus 40.4 GPa, Poisson's ratio 0.24."]}, "run_times": {"this_calculation": ["The learned potential PET-OMat, finite-difference Hessian to precondition DFT's relaxation, 2 runs (2 atoms): 1 s each on 4 vCPUs (AMD EPYC).", "VASP, rev-vdW-DF2 relaxation in a fixed cell for the elastic constants, 2 runs (2 atoms, 432 k-points, 1 step): 11 to 17 s each on 16 vCPUs (AMD EPYC).", "Together these used 7.6 vCPU-minutes."]}}